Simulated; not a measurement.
{"material": "amorphous SiO₂/largely crystalline HfO₂ with an oxide layer of 75% Gd and 25% Dy", "family": "dipole layers between amorphous silica and largely crystalline hafnia", "design": {"dopant": "Dy", "codopant": "Gd", "share": 75}, "added_cations_1e14_per_cm2": {"Dy": 1.81, "Gd": 5.44}, "method": "Learned potentials made this structure. NEP89 quenched the two films, and PET-MAD relaxed them, and then, with every mass set to 25 u, melted the middle of the stack at 5000 K, held it at 3200 K for 4.5 ps, cooled it to 1400 K in 9 ps and then to 100 K, and relaxed it. r²SCAN in VASP at 420 eV (PAW, Γ point, dipole correction) then relaxed it for up to 12 steps, towards 0.12 eV/Å. Atoms tagged 0 stayed where the potentials put them, and those tagged 2 moved as one body. A threshold shift is the vacuum step of a blank, which is the same stack with a layer of HfO₂, less this stack's. The learned potential is poor for open 4f shells, so it melted Y in place of Dy, and only the DFT relaxation tells the two apart. There Dy is trivalent, with its 4f electrons held in the core, so their levels are left out of the gap. The learned potential is poor for open 4f shells, so it melted Y in place of Gd, and only the DFT relaxation tells the two apart. There Gd is trivalent, with its 4f electrons held in the core, so their levels are left out of the gap. Our DFT code has no PAW file of Eu, Gd or Yb with 4f in the core, so VASP calculated these cells. The undoped ones are our DFT code's.", "check_against_measurements": "This method missed its check: for six elements, differences between mean shifts were 0.32 V off, where 0.25 was allowed and predicting no change gives 0.44. That supports a large change's direction, and not its size. The other quantities are unchecked. Measured with Dy alone, in other stacks: about −0.25 V from a 1 nm cap, of which an unknown share reached the interface (Van Elshocht et al., Journal of Vacuum Science and Technology B 27, 209, 2009). Measured with Gd alone, in other stacks: about −0.35 V from a cap of unknown dose, though +0.11 V without the gate's silicon overlayer (Caraveo-Frescas et al., Applied Physics Letters, 2012).", "limits": "There is no silicon channel, gate metal or fixed charge, and the layer was put at the interface by hand. The potentials have no explicit long-range electrostatics. PET-MAD's energies favour large dipoles more than r²SCAN's do, so it probably exaggerates differences between layers. The slab's free faces can set its gap. The melt's height is fixed by an assumed volume for each oxide, which the added thickness mostly repeats.", "note": "This is one small glass. Its step scatters from glass to glass by 0.6 to 1.2 V, depending on the layer, so only the mean of many is a prediction. A state's shares are of its weight inside VASP's PAW spheres, and another division would give other shares.", "caution": "Some of these results are doubtful; see the notes after them.", "zero_of_the_shifts": "The blank only adds HfO₂ to HfO₂, which should shift nothing, yet its vacuum step lies 0.26 ± 0.05 V from that of the stack with no layer, for an unknown cause. So the zero of these shifts is unsure by about that much, and those from the blank were mostly more negative than the measured ones.", "threshold_shift_of_all_cells_V": {"mean": -0.475, "standard_error": 0.069, "cells": 128, "mean_from_the_stack_with_no_layer": -0.21}, "r2SCAN": {"vacuum_step_hafnia_less_silica_eV": -1.422, "slab_gap_eV": 4.405, "highest_filled_state_shares": {"Si": 0.0, "O": 0.95, "Hf": 0.05, "Gd": 0.0, "Dy": 0.0}, "lowest_empty_state_shares": {"Si": 0.0, "O": 0.12, "Hf": 0.86, "Gd": 0.01, "Dy": 0.02}, "threshold_shift_V": -0.121, "largest_force_left_eV_per_angstrom": 0.307, "dopants": {"Dy": {"effective_coordination_number": 4.54, "oxygen_bond_angstrom": 2.199, "share_of_its_oxygens_on_Si": 0.0, "share_of_its_oxygens_on_Hf": 0.89}, "Gd": {"effective_coordination_number": 5.49, "oxygen_bond_angstrom": 2.293, "share_of_its_oxygens_on_Si": 0.61, "share_of_its_oxygens_on_Hf": 0.48}}, "Si_O_Si_bridges": 41, "oxygens_on_one_Si": 14, "O_O_bonds": 0}, "structure_from_the_learned_potentials": {"cell_angstrom": [10.5, 10.5, 29.0], "elements": "Si O Si Si Si O O O O Si O O Si O O O O O Si O O Si O O Si Si O Si O Si O O O O Si O O Si O Si O O O Si Si O Si Si Si O Si O O O Si O O O O O O O O Si O O O O O Si O O Hf O Hf O O O O O O Hf O O O Hf Hf O Hf O O Hf Hf Hf O O Hf O Hf O O Hf Hf Hf O Hf O O O Hf O O Hf Hf Hf O O O O O O Hf O O Hf O O O O O O O O O O Hf O O Hf Hf O O O O O O Gd O Gd O O Dy Gd O Gd O O O Gd O Gd O Dy O", "tags": "00001001110001000001110011011001110110111000011011000011100110111100100022121212221221212222211121112112212222112212212112211122222111111211111111111111111111111111", "positions_angstrom": [[8.664, 9.329, 6.156], [10.185, 8.838, 6.095], [7.684, 6.596, 6.009], [7.259, 2.282, 8.435], [9.478, 8.576, 10.817], [2.057, 10.131, 6.077], [5.978, 1.662, 7.641], [2.604, 7.164, 13.358], [9.529, 1.85, 14.043], [2.804, 2.409, 9.008], [9.453, 3.037, 5.162], [3.985, 9.291, 7.552], [4.941, 5.082, 6.182], [9.463, 10.201, 10.772], [10.035, 4.465, 7.411], [1.264, 8.725, 8.14], [8.048, 9.364, 7.676], [1.68, 3.224, 8.208], [7.469, 8.053, 8.475], [3.843, 0.968, 11.976], [3.229, 7.653, 9.432], [0.602, 2.03, 14.379], [6.226, 5.941, 5.666], [8.746, 0.332, 5.545], [5.298, 4.404, 9.138], [4.004, 7.843, 13.58], [8.416, 2.32, 7.319], [8.568, 1.095, 10.95], [4.182, 3.212, 9.244], [5.539, 1.998, 6.095], [4.389, 0.881, 5.825], [5.32, 8.12, 17.618], [0.427, 7.957, 10.348], [7.613, 1.28, 9.643], [3.386, 0.126, 6.866], [2.16, 2.219, 10.504], [0.245, 4.735, 9.834], [2.026, 5.938, 6.029], [7.683, 0.906, 12.281], [3.811, 9.96, 11.279], [6.794, 3.736, 8.965], [6.88, 1.986, 5.172], [7.811, 8.13, 5.407], [4.512, 8.522, 8.853], [0.859, 4.606, 8.325], [9.549, 2.426, 10.859], [2.632, 2.118, 12.042], [1.22, 8.806, 6.519], [9.914, 4.016, 11.061], [5.349, 5.295, 10.456], [9.922, 4.499, 5.782], [8.8, 5.603, 5.387], [1.813, 5.718, 7.63], [5.887, 7.891, 8.334], [9.294, 7.496, 13.866], [0.336, 4.153, 12.379], [4.262, 9.02, 12.507], [4.932, 5.23, 7.785], [3.539, 5.602, 5.564], [2.316, 9.698, 10.649], [1.49, 1.605, 13.074], [0.9, 5.006, 5.266], [4.839, 9.618, 10.056], [1.797, 8.489, 9.643], [8.162, 8.027, 9.957], [9.307, 7.955, 12.298], [4.967, 3.49, 5.871], [1.839, 7.519, 5.776], [0.633, 3.602, 14.871], [8.409, 1.913, 5.748], [7.998, 6.759, 7.623], [3.024, 1.074, 8.11], [6.291, 5.186, 22.312], [7.402, 3.436, 22.022], [4.844, 10.19, 19.623], [10.124, 10.434, 21.824], [0.549, 6.555, 17.818], [7.733, 1.687, 23.836], [3.564, 2.781, 15.932], [4.924, 1.684, 23.788], [10.123, 3.429, 21.82], [3.626, 10.433, 23.411], [7.082, 6.703, 18.964], [2.154, 10.433, 22.019], [7.404, 10.438, 22.022], [1.601, 6.884, 19.423], [1.039, 1.683, 22.301], [5.636, 5.168, 20.229], [1.041, 8.683, 22.304], [2.482, 8.684, 23.834], [2.482, 1.686, 23.827], [8.879, 3.433, 23.409], [1.041, 5.182, 22.302], [10.397, 3.352, 19.67], [8.846, 4.181, 18.748], [6.262, 8.814, 20.108], [6.292, 8.688, 22.31], [4.402, 8.467, 15.083], [7.516, 5.203, 17.62], [1.07, 1.709, 20.219], [4.875, 10.436, 21.828], [5.056, 7.071, 19.598], [0.337, 4.961, 16.59], [8.878, 10.436, 23.411], [7.735, 5.184, 23.838], [2.365, 1.801, 17.338], [10.176, 1.684, 23.78], [4.925, 5.185, 23.786], [2.153, 6.933, 22.02], [6.288, 1.687, 22.311], [5.723, 0.845, 15.05], [2.164, 5.417, 15.826], [3.627, 6.932, 23.412], [3.624, 3.433, 23.411], [10.476, 10.482, 19.685], [10.122, 6.932, 21.82], [4.925, 8.683, 23.784], [3.662, 8.612, 19.817], [2.482, 5.183, 23.832], [9.17, 1.608, 19.528], [5.864, 1.601, 20.099], [8.881, 6.934, 23.412], [7.735, 8.69, 23.837], [3.832, 0.375, 17.772], [5.017, 3.369, 19.708], [3.407, 6.135, 18.778], [4.874, 6.934, 21.827], [10.177, 5.182, 23.777], [4.874, 3.434, 21.828], [2.154, 3.435, 22.015], [10.177, 8.679, 23.78], [8.608, 0.904, 16.372], [0.881, 8.662, 20.148], [1.082, 0.278, 18.032], [6.223, 3.554, 18.052], [5.101, 9.948, 16.38], [3.413, 3.128, 18.617], [7.403, 6.937, 22.027], [7.386, 8.489, 18.045], [6.314, 7.2, 15.341], [6.34, 10.426, 18.059], [6.622, 3.896, 13.634], [5.768, 5.54, 16.326], [0.954, 5.136, 20.179], [9.149, 9.473, 18.408], [8.849, 4.581, 16.123], [6.578, 5.539, 12.145], [0.892, 3.387, 17.762], [7.868, 0.291, 14.347], [7.779, 6.791, 13.95], [3.301, 3.418, 12.781], [3.818, 4.763, 16.986], [4.932, 2.642, 14.134], [8.555, 4.761, 11.616], [8.947, 4.099, 13.919], [1.175, 1.134, 15.629], [9.436, 8.91, 14.684], [10.282, 6.255, 14.288], [1.786, 5.218, 13.605], [6.913, 9.129, 15.821], [10.22, 10.043, 16.471], [7.93, 7.045, 16.689], [7.626, 1.748, 18.107], [5.234, 6.742, 13.536]]}, "structure_after_r2SCAN": {"cell_angstrom": [10.5, 10.5, 29.0], "elements": "Si O Si Si Si O O O O Si O O Si O O O O O Si O O Si O O Si Si O Si O Si O O O O Si O O Si O Si O O O Si Si O Si Si Si O Si O O O Si O O O O O O O O Si O O O O O Si O O Hf O Hf O O O O O O Hf O O O Hf Hf O Hf O O Hf Hf Hf O O Hf O Hf O O Hf Hf Hf O Hf O O O Hf O O Hf Hf Hf O O O O O O Hf O O Hf O O O O O O O O O O Hf O O Hf Hf O O O O O O Gd O Gd O O Dy Gd O Gd O O O Gd O Gd O Dy O", "tags": "00001001110001000001110011011001110110111000011011000011100110111100100022121212221221212222211121112112212222112212212112211122222111111211111111111111111111111111", "positions_angstrom": [[8.664, 9.329, 6.156], [10.185, 8.838, 6.095], [7.684, 6.596, 6.009], [7.259, 2.282, 8.435], [9.431, 8.56, 10.845], [2.057, 10.131, 6.077], [5.978, 1.662, 7.641], [2.89, 6.988, 13.403], [9.866, 1.569, 13.908], [2.831, 2.416, 8.986], [9.453, 3.037, 5.162], [3.985, 9.291, 7.552], [4.941, 5.082, 6.182], [9.3, 10.183, 10.999], [10.035, 4.465, 7.411], [1.264, 8.725, 8.14], [8.048, 9.364, 7.676], [1.68, 3.224, 8.208], [7.469, 8.053, 8.475], [4.089, 0.877, 11.884], [3.227, 7.648, 9.422], [0.926, 1.758, 14.314], [6.226, 5.941, 5.666], [8.746, 0.332, 5.545], [5.312, 4.422, 9.142], [4.252, 7.744, 13.646], [8.416, 2.32, 7.319], [8.493, 1.151, 10.985], [4.202, 3.223, 9.227], [5.539, 1.998, 6.095], [4.389, 0.881, 5.825], [5.988, 7.641, 17.388], [0.418, 8.068, 10.377], [7.566, 1.269, 9.652], [3.386, 0.126, 6.866], [2.264, 2.126, 10.482], [0.322, 4.756, 9.835], [2.026, 5.938, 6.029], [7.59, 1.148, 12.336], [3.935, 9.847, 11.295], [6.81, 3.742, 8.96], [6.88, 1.986, 5.172], [7.811, 8.13, 5.407], [4.512, 8.522, 8.853], [0.859, 4.606, 8.325], [9.579, 2.364, 10.751], [2.853, 2.026, 11.976], [1.22, 8.806, 6.519], [10.086, 3.908, 11.025], [5.395, 5.299, 10.466], [9.922, 4.499, 5.782], [8.8, 5.603, 5.387], [1.813, 5.718, 7.63], [5.887, 7.891, 8.334], [9.541, 7.161, 13.726], [0.596, 3.85, 12.271], [4.428, 8.904, 12.505], [4.932, 5.23, 7.785], [3.539, 5.602, 5.564], [2.414, 9.654, 10.696], [1.801, 1.385, 12.998], [0.9, 5.006, 5.266], [4.935, 9.558, 10.051], [1.814, 8.511, 9.65], [8.161, 8.028, 9.937], [9.169, 7.798, 12.238], [4.967, 3.49, 5.871], [1.839, 7.519, 5.776], [0.96, 3.316, 14.811], [8.409, 1.913, 5.748], [7.998, 6.759, 7.623], [3.024, 1.074, 8.11], [7.007, 4.728, 22.071], [8.119, 2.979, 21.78], [5.448, 9.742, 19.449], [10.84, 9.976, 21.583], [1.21, 6.212, 17.673], [8.449, 1.23, 23.594], [4.078, 2.254, 15.664], [5.64, 1.226, 23.546], [10.839, 2.972, 21.579], [4.343, 9.976, 23.169], [7.772, 6.314, 18.876], [2.871, 9.975, 21.777], [8.12, 9.981, 21.781], [2.294, 6.472, 19.236], [1.755, 1.226, 22.06], [6.331, 4.703, 19.962], [1.757, 8.226, 22.062], [3.199, 8.227, 23.592], [3.198, 1.228, 23.586], [9.595, 2.976, 23.167], [1.757, 4.725, 22.061], [11.141, 2.937, 19.462], [9.866, 4.08, 18.415], [6.889, 8.374, 19.893], [7.008, 8.23, 22.069], [4.559, 8.422, 15.124], [8.151, 4.819, 17.536], [1.803, 1.26, 19.991], [5.591, 9.979, 21.586], [5.695, 6.598, 19.349], [0.793, 4.501, 16.615], [9.594, 9.978, 23.169], [8.451, 4.727, 23.597], [2.982, 1.371, 17.12], [10.893, 1.227, 23.539], [5.641, 4.727, 23.545], [2.869, 6.476, 21.779], [7.005, 1.229, 22.07], [6.323, 0.589, 14.975], [2.583, 5.012, 15.716], [4.343, 6.475, 23.171], [4.341, 2.976, 23.17], [11.188, 10.061, 19.454], [10.838, 6.475, 21.579], [5.641, 8.226, 23.542], [4.317, 8.128, 19.596], [3.198, 4.726, 23.591], [9.912, 1.273, 19.261], [6.553, 1.124, 19.902], [9.597, 6.476, 23.17], [8.451, 8.232, 23.596], [4.462, -0.006, 17.688], [5.753, 2.9, 19.456], [4.052, 5.683, 18.543], [5.59, 6.476, 21.586], [10.893, 4.724, 23.536], [5.59, 2.976, 21.587], [2.87, 2.978, 21.774], [10.893, 8.221, 23.538], [9.178, 0.339, 16.166], [1.566, 8.256, 19.938], [1.77, -0.214, 17.81], [7.131, 3.039, 17.963], [5.675, 9.69, 16.208], [4.169, 2.683, 18.345], [8.119, 6.48, 21.786], [8.016, 8.084, 17.954], [6.686, 6.838, 15.418], [6.933, 9.936, 17.895], [6.839, 3.787, 13.482], [6.312, 5.112, 16.406], [1.716, 4.686, 19.971], [9.75, 9.129, 18.265], [9.337, 4.291, 15.986], [6.793, 5.496, 12.104], [1.642, 2.934, 17.603], [8.361, -0.099, 14.159], [8.098, 6.376, 13.99], [3.607, 3.276, 12.675], [4.295, 4.28, 16.734], [5.48, 2.158, 13.647], [8.786, 4.701, 11.604], [9.226, 3.883, 13.812], [1.563, 0.822, 15.503], [9.881, 8.536, 14.523], [10.602, 5.963, 13.926], [2.125, 4.966, 13.506], [7.325, 8.749, 15.504], [10.881, 9.523, 16.245], [8.464, 6.7, 16.575], [8.28, 1.148, 17.925], [5.532, 6.686, 13.637]]}, "notes_on_the_results": {"known_limit": "Where our DFT code holds a lanthanide's 4f shell in the core, it uses pslibrary's PAW files with an added f projector. That projector was set by agreement with VASP, so a repeat in VASP isn't wholly independent. "}, "run_times": ["melt and quench of 2 cells with the learned potential PET-MAD, 64 runs (164 atoms): 1,963 to 4,196 s each on 4 vCPUs (AMD EPYC, Intel Xeon).", "r²SCAN relaxation in VASP, 128 runs (164 atoms): 984 to 3,728 s each on 16 vCPUs (AMD EPYC, Intel Xeon).", "HSE06 single point in VASP, 4 runs (164 atoms): 1,331 to 1,927 s each on 16 vCPUs (AMD EPYC, Intel Xeon)."]}